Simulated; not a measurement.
{"material": "Lu on ZnTe(001)", "family": "semiconductors under one contact", "design": {"semiconductor": "ZnTe", "face": "(001)", "contact": "Lu"}, "name": "Lu on ZnTe(001)", "semiconductor": "ZnTe", "semiconductor_face": "(001)", "contact": "Lu", "contact_structure": "hcp", "contact_space_group": "P6_3/mmc", "spin": "none, so any magnetic order is left out", "terminating_element": null, "segregated_element": null, "method": "Periodic cells of alternating semiconductor and contact, each with two interfaces and its own orientation of the contact, which takes the strain. The learned potential PET-MAD chose each cell's endings and arrangement. Our DFT code then relaxed all but the semiconductor's middle in r²SCAN (PAW, 480 eV). A barrier joins r²SCAN's Fermi level to the bulk's HSE06 band edges through the electrostatic potential in that middle, with spin–orbit coupling in the valence edge. It and the interface energy are means of the cell's two interfaces. The interface energy is against the bulk semiconductor and the strained contact, whose strain energy is the learned potential's, at the chemical potentials given, which are in the middle of any range that is left free, and against the pure element for any added atoms. That with no reservoir has each cell at the potentials that favour it least, of those that the two crystals allow. A relaxation has settled once its forces are under 0.12 eV/Å and the next step promises under 0.03 eV, or once they are under 0.35 eV/Å and two steps have gained under 0.03 eV.", "check_against_measurements": {"summary": "The calculated electron barriers were compared with 84 published values, for cleanly laid metals and a few silicides on 16 semiconductors, and their difference between two semiconductors under one contact was 0.42 eV off (root mean square), or 0.38 eV without two partly finished cases. Diamond, SiC, GaN and ZnO were then set aside, as their barriers had been 0.6 to 1.2 eV off in separate checks of changing the contact, and on the other eleven it was 0.30 eV off, against 0.58 eV for predicting none, with barriers that were 0.16 eV too low on average, and nearly 0.4 eV on ZnS, ZnTe and CdTe. The difference between two contacts on one III–V crystal was worse than predicting none, and so was that between two nitrides or other such compounds on Si or Ge. On Ge, counting a later comparison, six of the seven contacts that were calculated under 0.35 eV measure 0.49 to 0.60. The ordered alloys, InAs, GaSb, AlSb, AlP, BP, BAs, BeTe, CdSe, the polar faces of CdS, compound contacts on any of these but Si and Ge, hole barriers, interface energies and the effect of changing the face are unchecked.", "properties": {"electron barrier": {"bar": "missed, with an error in a change of 0.42 eV, against a bar of 0.40 and 1.50 for predicting no change, once two partly finished cases are counted", "least_change_taken_as_resolved": "0.45 eV"}}, "failed": {"a barrier's change between two contacts on one III–V crystal": "an error in a change of 0.22 eV, against a bar of 0.40 and 0.17 for predicting no change", "a barrier's change between two nitrides or other such compounds on Si or Ge": "an error in a change of 0.36 eV, against a bar of 0.40 and 0.26 for predicting no change"}}, "notes": ["the 4f electrons of Lu are held in the core, as for a trivalent atom", "every interface is clean and at 0 K; the search lets the outer 3 to 4 Å of each crystal mix, which for a reactive metal can take up most or all of the contact, as that may be only 11 Å thick", "the search is short and can miss the lowest arrangement, and the barriers have no image lowering or band bending", "the k-mesh is shifted to leave out the zone's centre, so states at a band's very edge aren't sampled; a negative barrier means that the Fermi level lies in the band, and its size is rough", "VASP supplied the band edges' small steps from the k-mesh to the true extrema, and the spin–orbit shift"], "caution": "Some of these results are doubtful; see the notes after them.", "electron_barrier_eV": 0.68, "hole_barrier_eV": 1.28, "hse06_band_gap_eV": 1.96, "interface_energy_J_per_m2": -1.73, "interface_energy_with_no_reservoir_J_per_m2": -1.29, "values_are": "means over the cells", "cells_without_a_result": 0, "barrier_standard_error_eV": 0.16, "barrier_standard_error_is": "from these cells' scatter", "chemical_potentials_against_the_elements_eV": {"Zn": -0.57, "Te": -0.57, "Lu": 0.0}, "cells": [{"contact_face": "(0001)", "contact_strains_percent": [4.3, 0.4], "area_angstrom2": 56.1, "formula": "Lu33Te30Zn24", "electron_barrier_eV": 0.84, "hole_barrier_eV": 1.12, "interface_energy_J_per_m2": -2.03, "rough_electron_barriers_at_the_semiconductors_upper_and_lower_faces_from_the_field_in_its_middle_eV": [0.95, 0.73], "k_mesh": [6, 4, 1], "largest_force_eV_per_angstrom": 0.087, "relaxation_settled": true, "thickest_mixed_layer_angstrom": 5.2, "contact_atoms": 33, "contact_atoms_over_3.6_angstrom_from_the_semiconductors": 12, "structure_from_the_learned_potential": {"lattice_angstrom": [[4.324, 4.324, 0.0], [-8.647, 4.324, 0.0], [-3.393, 1.478, 44.384]], "species": ["Te", "Lu", "Lu", "Lu", "Lu", "Te", "Te", "Zn", "Te", "Lu", "Te", "Lu", "Lu", "Zn", "Lu", "Zn", "Te", "Te", "Te", "Zn", "Zn", "Zn", "Te", "Te", "Te", "Zn", "Zn", "Zn", "Te", "Te", "Te", "Zn", "Zn", "Zn", "Te", "Te", "Te", "Zn", "Zn", "Zn", "Te", "Te", "Te", "Zn", "Zn", "Zn", "Te", "Te", "Te", "Zn", "Zn", "Zn", "Te", "Te", "Te", "Zn", "Lu", "Lu", "Te", "Te", "Zn", "Lu", "Lu", "Lu", "Te", "Te", "Zn", "Lu", "Lu", "Lu", "Lu", "Lu", "Lu", "Lu", "Lu", "Lu", "Lu", "Lu", "Lu", "Lu", "Lu", "Lu", "Lu", "Lu", "Lu", "Lu", "Lu"], "cartesian_positions_angstrom": [[-2.788, 3.364, -17.376], [-5.506, 6.079, -17.102], [0.418, 4.11, -17.102], [-0.101, 0.656, -17.068], [-2.127, 6.7, -17.036], [2.474, 4.011, -14.888], [-6.605, 4.508, -14.734], [-3.997, 6.716, -14.678], [-0.787, 5.436, -14.637], [-3.668, 3.947, -14.534], [-0.33, 2.511, -12.54], [1.352, 5.374, -12.42], [-5.962, 6.256, -12.331], [-4.26, 8.569, -12.263], [-2.253, 6.49, -12.191], [-4.003, 3.809, -11.794], [-6.386, 4.317, -10.044], [2.197, 4.04, -9.959], [-2.202, 4.548, -9.914], [0.022, 4.26, -8.427], [0.017, 0.015, -8.429], [-4.286, 4.366, -8.317], [-4.324, 6.532, -6.861], [-0.004, 2.142, -6.892], [0.009, 6.461, -6.919], [-2.162, 2.162, -5.35], [-2.162, 6.486, -5.35], [2.162, 2.162, -5.35], [-2.162, 4.324, -3.822], [-6.486, 4.324, -3.822], [2.162, 4.324, -3.822], [0.0, 0.0, -2.293], [0.0, 4.324, -2.293], [-4.324, 4.324, -2.293], [0.0, 2.162, -0.764], [0.0, 6.486, -0.764], [-4.324, 6.486, -0.764], [-2.162, 6.486, 0.764], [2.162, 2.162, 0.764], [-2.162, 2.162, 0.764], [-6.486, 4.324, 2.293], [2.162, 4.324, 2.293], [-2.162, 4.324, 2.293], [0.0, 4.324, 3.822], [-4.324, 4.324, 3.822], [0.0, 0.0, 3.822], [0.0, 6.486, 5.35], [-4.324, 6.486, 5.35], [0.0, 2.162, 5.35], [2.136, 2.174, 6.789], [-2.151, 2.201, 6.919], [-2.147, 6.46, 6.866], [-6.45, 4.378, 8.286], [2.368, 4.268, 8.441], [-2.162, 4.311, 8.595], [-4.455, 5.07, 10.044], [-2.557, 1.971, 10.38], [-3.945, 7.938, 10.498], [0.29, 2.194, 11.166], [-5.325, 2.694, 11.349], [2.141, 3.807, 12.156], [-5.173, 5.503, 13.044], [-0.145, 5.178, 13.58], [-0.802, 1.242, 13.725], [-2.776, 3.6, 14.089], [-3.137, 7.657, 14.157], [1.616, 3.046, 14.53], [-2.799, 5.656, 16.464], [-6.385, 4.982, 16.477], [-0.313, 3.168, 16.602], [3.296, 3.898, 16.653], [-3.594, 2.082, 16.668], [-4.756, 6.269, 19.233], [-5.678, 2.865, 19.179], [1.292, 4.531, 19.322], [0.408, 1.132, 19.259], [-2.2, 3.723, 19.265], [-6.282, 4.787, 21.93], [-2.8, 5.682, 21.917], [-0.217, 3.06, 21.95], [3.251, 3.944, 21.918], [-3.705, 2.236, 21.924], [-4.826, 6.286, 24.532], [-5.647, 2.817, 24.667], [1.294, 4.623, 24.584], [0.39, 1.084, 24.66], [-2.152, 3.727, 24.596]]}, "structure_relaxed_in_r2scan": {"lattice_angstrom": [[4.324, 4.324, 0.0], [-8.647, 4.324, 0.0], [-3.416, 1.473, 44.448]], "species": ["Te", "Lu", "Lu", "Lu", "Lu", "Te", "Te", "Zn", "Te", "Lu", "Te", "Lu", "Lu", "Zn", "Lu", "Zn", "Te", "Te", "Te", "Zn", "Zn", "Zn", "Te", "Te", "Te", "Zn", "Zn", "Zn", "Te", "Te", "Te", "Zn", "Zn", "Zn", "Te", "Te", "Te", "Zn", "Zn", "Zn", "Te", "Te", "Te", "Zn", "Zn", "Zn", "Te", "Te", "Te", "Zn", "Zn", "Zn", "Te", "Te", "Te", "Zn", "Lu", "Lu", "Te", "Te", "Zn", "Lu", "Lu", "Lu", "Te", "Te", "Zn", "Lu", "Lu", "Lu", "Lu", "Lu", "Lu", "Lu", "Lu", "Lu", "Lu", "Lu", "Lu", "Lu", "Lu", "Lu", "Lu", "Lu", "Lu", "Lu", "Lu"], "cartesian_positions_angstrom": [[-2.818, 3.385, -17.41], [-5.504, 6.04, -17.144], [0.419, 4.118, -17.118], [-0.102, 0.636, -17.088], [-2.133, 6.665, -17.089], [2.488, 4.029, -14.869], [-6.562, 4.49, -14.719], [-4.002, 6.713, -14.72], [-0.799, 5.408, -14.64], [-3.639, 3.94, -14.554], [-0.329, 2.534, -12.528], [1.35, 5.365, -12.362], [-5.902, 6.275, -12.349], [-4.266, 8.602, -12.061], [-2.31, 6.488, -12.211], [-3.998, 3.781, -11.784], [-6.387, 4.303, -10.066], [2.174, 4.005, -9.925], [-2.205, 4.545, -9.901], [-0.014, 4.275, -8.419], [0.031, 0.022, -8.461], [-4.274, 4.378, -8.331], [-4.328, 6.542, -6.856], [-0.004, 2.137, -6.884], [0.006, 6.475, -6.905], [-2.162, 2.162, -5.35], [-2.162, 6.486, -5.35], [2.162, 2.162, -5.35], [-2.162, 4.324, -3.822], [-6.486, 4.324, -3.822], [2.162, 4.324, -3.822], [0.0, 0.0, -2.293], [0.0, 4.324, -2.293], [-4.324, 4.324, -2.293], [0.0, 2.162, -0.764], [0.0, 6.486, -0.764], [-4.324, 6.486, -0.764], [-2.162, 6.486, 0.764], [2.162, 2.162, 0.764], [-2.162, 2.162, 0.764], [-6.486, 4.324, 2.293], [2.162, 4.324, 2.293], [-2.162, 4.324, 2.293], [0.0, 4.324, 3.822], [-4.324, 4.324, 3.822], [0.0, 0.0, 3.822], [0.0, 6.486, 5.35], [-4.324, 6.486, 5.35], [0.0, 2.162, 5.35], [2.132, 2.177, 6.811], [-2.146, 2.19, 6.926], [-2.148, 6.466, 6.895], [-6.408, 4.381, 8.285], [2.401, 4.286, 8.441], [-2.116, 4.289, 8.573], [-4.406, 5.071, 10.042], [-2.494, 1.971, 10.438], [-3.904, 7.935, 10.501], [0.39, 2.178, 11.222], [-5.286, 2.705, 11.32], [2.229, 3.853, 12.059], [-5.153, 5.511, 12.964], [-0.111, 5.107, 13.499], [-0.792, 1.171, 13.72], [-2.71, 3.557, 14.104], [-3.102, 7.647, 14.153], [1.64, 3.002, 14.457], [-2.839, 5.658, 16.459], [-6.48, 5.011, 16.455], [-0.335, 3.24, 16.466], [3.19, 3.858, 16.653], [-3.654, 2.098, 16.647], [-4.84, 6.26, 19.255], [-5.752, 2.834, 19.204], [1.179, 4.489, 19.33], [0.306, 1.117, 19.262], [-2.271, 3.708, 19.274], [-6.272, 4.821, 21.939], [-2.786, 5.742, 21.924], [-0.211, 3.077, 22.016], [3.252, 3.988, 21.915], [-3.706, 2.283, 21.937], [-4.88, 6.269, 24.575], [-5.692, 2.825, 24.701], [1.258, 4.642, 24.609], [0.364, 1.046, 24.684], [-2.174, 3.729, 24.654]]}}, {"contact_face": "(0001)", "contact_strains_percent": [0.4, -3.4], "area_angstrom2": 93.5, "formula": "Lu50Te43Zn35", "electron_barrier_eV": 0.52, "hole_barrier_eV": 1.44, "interface_energy_J_per_m2": -1.42, "rough_electron_barriers_at_the_semiconductors_upper_and_lower_faces_from_the_field_in_its_middle_eV": [0.62, 0.42], "depth_of_the_deepest_atom_whose_bonding_differs_from_the_bulks_angstrom": 4.7, "k_mesh": [4, 2, 1], "largest_force_eV_per_angstrom": 0.069, "relaxation_settled": true, "thickest_mixed_layer_angstrom": 5.4, "contact_atoms": 50, "contact_atoms_over_3.6_angstrom_from_the_semiconductors": 20, "structure_from_the_learned_potential": {"lattice_angstrom": [[4.324, 4.324, 0.0], [-12.971, 8.647, 0.0], [7.201, -2.979, 38.627]], "species": ["Lu", "Lu", "Lu", "Lu", "Lu", "Lu", "Lu", "Lu", "Lu", "Te", "Te", "Te", "Te", "Te", "Lu", "Te", "Lu", "Lu", "Lu", "Lu", "Zn", "Lu", "Zn", "Zn", "Zn", "Zn", "Te", "Te", "Te", "Te", "Te", "Zn", "Zn", "Zn", "Zn", "Zn", "Te", "Te", "Te", "Te", "Te", "Zn", "Zn", "Zn", "Zn", "Zn", "Te", "Te", "Te", "Te", "Te", "Zn", "Zn", "Zn", "Zn", "Zn", "Te", "Te", "Te", "Te", "Te", "Zn", "Zn", "Zn", "Zn", "Zn", "Te", "Te", "Te", "Te", "Te", "Zn", "Zn", "Zn", "Zn", "Zn", "Te", "Te", "Te", "Te", "Te", "Lu", "Zn", "Lu", "Lu", "Te", "Lu", "Te", "Zn", "Zn", "Te", "Te", "Lu", "Lu", "Lu", "Lu", "Te", "Te", "Zn", "Zn", "Te", "Lu", "Lu", "Lu", "Lu", "Lu", "Lu", "Lu", "Lu", "Lu", "Lu", "Lu", "Lu", "Lu", "Lu", "Lu", "Lu", "Lu", "Lu", "Lu", "Lu", "Lu", "Lu", "Lu", "Lu", "Lu", "Lu", "Lu"], "cartesian_positions_angstrom": [[0.71, 6.881, -14.277], [-0.338, 3.641, -13.93], [-2.765, 5.836, -14.066], [-7.441, 10.767, -14.044], [-8.451, 7.367, -13.592], [-1.768, 9.159, -14.137], [3.138, 4.715, -13.696], [-5.264, 8.21, -14.02], [-10.745, 9.864, -13.477], [-3.678, 9.202, -11.807], [-4.7, 5.855, -11.681], [-0.802, 6.016, -11.709], [-8.839, 11.486, -11.504], [0.216, 2.266, -11.248], [-2.692, 3.496, -11.271], [-9.503, 8.002, -10.566], [-6.558, 9.514, -10.926], [-2.913, 7.008, -9.656], [-6.978, 6.196, -9.433], [-10.529, 10.632, -9.224], [-1.684, 0.724, -9.852], [0.004, 4.571, -9.132], [-5.103, 8.65, -8.568], [-2.454, 2.977, -8.637], [-4.815, 4.175, -8.883], [-7.706, 8.784, -8.211], [0.108, 2.234, -7.131], [-8.627, 6.506, -6.878], [-8.646, 10.953, -6.966], [-0.023, 6.437, -6.833], [-4.342, 6.406, -7.006], [-6.486, 10.809, -5.35], [-2.162, 6.486, -5.35], [-6.486, 6.486, -5.35], [2.162, 2.162, -5.35], [-2.162, 2.162, -5.35], [-10.809, 8.647, -3.822], [-2.162, 8.647, -3.822], [-6.486, 8.647, -3.822], [2.162, 4.324, -3.822], [-2.162, 4.324, -3.822], [-4.324, 8.647, -2.293], [0.0, 4.324, -2.293], [-4.324, 4.324, -2.293], [-8.647, 8.647, -2.293], [4.324, 4.324, -2.293], [-8.647, 6.486, -0.764], [0.0, 6.486, -0.764], [-4.324, 6.486, -0.764], [-8.647, 10.809, -0.764], [0.0, 2.162, -0.764], [-2.162, 6.486, 0.764], [2.162, 2.162, 0.764], [-2.162, 2.162, 0.764], [-6.486, 6.486, 0.764], [-6.486, 10.809, 0.764], [-2.162, 8.647, 2.293], [2.162, 4.324, 2.293], [-2.162, 4.324, 2.293], [-6.486, 8.647, 2.293], [-10.809, 8.647, 2.293], [0.0, 4.324, 3.822], [-8.647, 8.647, 3.822], [4.324, 4.324, 3.822], [-4.324, 4.324, 3.822], [-4.324, 8.647, 3.822], [0.0, 6.486, 5.35], [-8.647, 10.809, 5.35], [0.0, 2.162, 5.35], [-4.324, 6.486, 5.35], [-8.647, 6.486, 5.35], [2.16, 2.2, 6.876], [-6.371, 6.564, 6.84], [-6.608, 10.768, 6.828], [-2.136, 2.253, 6.905], [-2.169, 6.294, 6.891], [-2.263, 8.633, 8.202], [2.193, 4.397, 8.414], [-10.733, 8.583, 8.39], [-6.592, 8.672, 8.513], [-1.958, 4.29, 8.629], [-8.682, 6.389, 8.823], [-4.093, 3.241, 10.205], [-12.849, 8.77, 10.447], [0.316, 4.572, 10.846], [-4.504, 6.241, 10.898], [-2.501, 8.521, 11.12], [-10.54, 10.996, 11.432], [-8.19, 6.768, 11.701], [-5.503, 9.085, 11.418], [-1.43, 2.137, 11.873], [-7.1, 11.93, 12.818], [-8.785, 9.202, 13.368], [-5.384, 6.865, 13.594], [3.043, 4.022, 13.999], [0.867, 1.834, 14.04], [0.178, 5.003, 14.013], [-2.606, 8.287, 14.066], [-5.995, 9.543, 13.952], [-8.166, 6.491, 14.245], [-3.477, 4.667, 14.347], [-6.541, 11.573, 15.944], [-1.77, 6.279, 16.264], [-2.539, 2.716, 16.224], [-7.394, 8.113, 16.446], [-9.829, 10.374, 16.538], [-4.23, 8.998, 16.549], [-5.226, 5.426, 16.641], [0.764, 3.892, 16.723], [-0.181, 0.662, 16.954], [-7.026, 5.871, 19.322], [-3.648, 6.855, 19.227], [-9.468, 8.181, 19.112], [-6.042, 9.2, 19.301], [1.198, 2.039, 19.402], [-8.39, 11.529, 19.228], [-1.37, 4.372, 19.164], [2.058, 5.381, 19.328], [-4.648, 3.392, 19.198], [-4.001, 8.803, 22.19], [-5.02, 5.489, 22.106], [-6.505, 11.155, 21.898], [-7.389, 7.812, 21.935], [-0.338, 0.519, 21.904], [-9.864, 10.187, 21.85], [-2.641, 3.01, 22.004], [0.578, 3.958, 21.983], [-1.726, 6.347, 22.107]]}, "structure_relaxed_in_r2scan": {"lattice_angstrom": [[4.324, 4.324, 0.0], [-12.971, 8.647, 0.0], [7.231, -2.954, 38.646]], "species": ["Lu", "Lu", "Lu", "Lu", "Lu", "Lu", "Lu", "Lu", "Lu", "Te", "Te", "Te", "Te", "Te", "Lu", "Te", "Lu", "Lu", "Lu", "Lu", "Zn", "Lu", "Zn", "Zn", "Zn", "Zn", "Te", "Te", "Te", "Te", "Te", "Zn", "Zn", "Zn", "Zn", "Zn", "Te", "Te", "Te", "Te", "Te", "Zn", "Zn", "Zn", "Zn", "Zn", "Te", "Te", "Te", "Te", "Te", "Zn", "Zn", "Zn", "Zn", "Zn", "Te", "Te", "Te", "Te", "Te", "Zn", "Zn", "Zn", "Zn", "Zn", "Te", "Te", "Te", "Te", "Te", "Zn", "Zn", "Zn", "Zn", "Zn", "Te", "Te", "Te", "Te", "Te", "Lu", "Zn", "Lu", "Lu", "Te", "Lu", "Te", "Zn", "Zn", "Te", "Te", "Lu", "Lu", "Lu", "Lu", "Te", "Te", "Zn", "Zn", "Te", "Lu", "Lu", "Lu", "Lu", "Lu", "Lu", "Lu", "Lu", "Lu", "Lu", "Lu", "Lu", "Lu", "Lu", "Lu", "Lu", "Lu", "Lu", "Lu", "Lu", "Lu", "Lu", "Lu", "Lu", "Lu", "Lu", "Lu"], "cartesian_positions_angstrom": [[0.712, 6.922, -14.218], [-0.341, 3.614, -13.855], [-2.718, 5.804, -13.98], [-7.444, 10.707, -14.077], [-8.424, 7.351, -13.65], [-1.752, 9.219, -14.18], [3.15, 4.686, -13.698], [-5.259, 8.182, -14.04], [-10.739, 9.78, -13.366], [-3.686, 9.202, -11.842], [-4.684, 5.75, -11.674], [-0.781, 6.015, -11.649], [-8.83, 11.465, -11.526], [0.167, 2.216, -11.16], [-2.668, 3.479, -11.192], [-9.57, 8.024, -10.577], [-6.573, 9.5, -10.949], [-2.983, 7.056, -9.684], [-7.043, 6.243, -9.502], [-10.506, 10.648, -9.234], [-1.587, 0.79, -9.478], [0.039, 4.584, -9.099], [-5.107, 8.694, -8.54], [-2.541, 3.178, -8.589], [-4.915, 4.218, -8.868], [-7.713, 8.798, -8.174], [0.097, 2.2, -7.101], [-8.637, 6.513, -6.856], [-8.646, 10.957, -6.931], [-0.017, 6.455, -6.802], [-4.342, 6.433, -6.986], [-6.486, 10.809, -5.35], [-2.162, 6.486, -5.35], [-6.486, 6.486, -5.35], [2.162, 2.162, -5.35], [-2.162, 2.162, -5.35], [-10.809, 8.647, -3.822], [-2.162, 8.647, -3.822], [-6.486, 8.647, -3.822], [2.162, 4.324, -3.822], [-2.162, 4.324, -3.822], [-4.324, 8.647, -2.293], [0.0, 4.324, -2.293], [-4.324, 4.324, -2.293], [-8.647, 8.647, -2.293], [4.324, 4.324, -2.293], [-8.647, 6.486, -0.764], [0.0, 6.486, -0.764], [-4.324, 6.486, -0.764], [-8.647, 10.809, -0.764], [0.0, 2.162, -0.764], [-2.162, 6.486, 0.764], [2.162, 2.162, 0.764], [-2.162, 2.162, 0.764], [-6.486, 6.486, 0.764], [-6.486, 10.809, 0.764], [-2.162, 8.647, 2.293], [2.162, 4.324, 2.293], [-2.162, 4.324, 2.293], [-6.486, 8.647, 2.293], [-10.809, 8.647, 2.293], [0.0, 4.324, 3.822], [-8.647, 8.647, 3.822], [4.324, 4.324, 3.822], [-4.324, 4.324, 3.822], [-4.324, 8.647, 3.822], [0.0, 6.486, 5.35], [-8.647, 10.809, 5.35], [0.0, 2.162, 5.35], [-4.324, 6.486, 5.35], [-8.647, 6.486, 5.35], [2.162, 2.205, 6.907], [-6.375, 6.629, 6.86], [-6.588, 10.76, 6.832], [-2.132, 2.256, 6.923], [-2.176, 6.34, 6.91], [-2.347, 8.677, 8.185], [2.208, 4.408, 8.415], [-10.735, 8.584, 8.376], [-6.594, 8.707, 8.536], [-1.937, 4.312, 8.596], [-8.689, 6.459, 9.032], [-3.999, 3.288, 10.186], [-12.838, 8.801, 10.466], [0.34, 4.57, 10.861], [-4.617, 6.149, 10.874], [-2.451, 8.274, 11.087], [-10.53, 10.988, 11.389], [-8.143, 6.706, 11.79], [-5.469, 9.045, 11.561], [-1.437, 2.175, 11.836], [-7.106, 11.912, 12.769], [-8.686, 9.123, 13.281], [-5.494, 6.727, 13.598], [3.01, 4.076, 13.963], [0.903, 1.783, 14.067], [0.127, 5.001, 13.944], [-2.752, 8.201, 14.003], [-5.986, 9.439, 14.116], [-8.203, 6.468, 14.334], [-3.604, 4.593, 14.4], [-6.508, 11.604, 15.872], [-1.819, 6.264, 16.27], [-2.47, 2.743, 16.253], [-7.363, 8.115, 16.449], [-9.818, 10.364, 16.509], [-4.192, 8.988, 16.581], [-5.234, 5.47, 16.733], [0.75, 3.904, 16.64], [-0.194, 0.61, 16.92], [-7.026, 5.873, 19.42], [-3.626, 6.88, 19.294], [-9.456, 8.167, 19.155], [-6.027, 9.181, 19.394], [1.193, 2.038, 19.371], [-8.345, 11.519, 19.24], [-1.343, 4.39, 19.121], [2.099, 5.368, 19.332], [-4.619, 3.41, 19.306], [-3.989, 8.782, 22.285], [-5.014, 5.484, 22.098], [-6.487, 11.144, 21.97], [-7.416, 7.818, 21.967], [-0.303, 0.502, 21.913], [-9.844, 10.203, 21.859], [-2.62, 2.996, 21.977], [0.593, 3.964, 21.941], [-1.711, 6.329, 22.085]]}}], "notes_on_the_results": {"known_limit": "Where our DFT code holds a lanthanide's 4f shell in the core, it uses pslibrary's PAW files with an added f projector. That projector was set by agreement with VASP, so a repeat in VASP isn't wholly independent. ", "notes": ["in cells 1 and 2 the two interfaces together are rich in the semiconductor's anions, as the search could choose among a face's endings and add atoms; a real contact with fewer to draw on could have another barrier", "in all of its cells the two crystals have mixed, so the interface isn't abrupt: the barrier there is that of the mixed layer found, and not of the contact's own crystal and face, and the interface energy includes the heat of that reaction, as far as this thin cell and short search let it go", "the search could add or remove atoms at the chemical potentials given, as if from a reservoir, and the interface energy includes what that gained; had the two crystals been their only source, with pure elements left over, the same cells would give −1.29 J/m², or less if those elements reacted in turn", "the calculated gap is 0.2 to 0.4 eV narrower than the measured one"]}, "run_times": ["structure search with the learned potential PET-MAD, 2 runs (87 to 128 atoms): 597 to 853 s each on 16 vCPUs (AMD EPYC).", "r²SCAN relaxation in our DFT code, 2 runs (87 to 128 atoms): 256 to 1,451 s each on 16 vCPUs (AMD EPYC).", "r²SCAN single point in our DFT code, 2 runs (87 to 128 atoms): 864 to 1,901 s each on 16 vCPUs (AMD EPYC, Intel Xeon)."]}